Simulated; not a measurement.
{"formula": "MoSeS", "space_group": "P-3m1", "property": "thermal expansion", "method": {"name": "the quasi-harmonic approximation to first order (Grüneisen's relation), by finite displacements in r²SCAN+rVV10", "program": "The DFT code for the forces and stresses, with our own scripts for the phonons and their sums", "known_error": "In our test of r²SCAN+rVV10 on four simple layered crystals, none of them a halide, a metal or a magnet, the mean coefficient was up to 15% from the measured one, and an axis's up to a third."}, "notes": ["The phonons are frozen waves at the 4 distinct wavevectors of a superlattice 12.9 Å across, in supercells of up to 24 atoms, with the crystal pulled and pushed by up to 0.8%. The modes that bend and part the layers lie in a small part of the zone, so our own scripts interpolate the force constants to a dense mesh, leaving out the long-range field of any polar mode.", "The modes and the stiffness are kept as at 0 K, so above 300 K a real crystal's coefficient usually rises further than these do.", "The full quasi-harmonic approximation, which lets the crystal soften as it swells and here, as a simplification, takes each frequency as a straight line in the strain, tends to overshoot in insulators.", "The listed modes are at the volume of 0 K, and their Grüneisen parameters are for pressure from all sides. A single mode's is less sure than a group's, above all at a low frequency.", "Left out are defects, melting and other changes of phase, and any anharmonicity beyond the modes' shift with strain.", "A mean coefficient is over the directions, and at one temperature unless a range is named. The bulk moduli are Reuss's bound. Those at 0 and 300 K are the static lattice's at those temperatures' volumes, so they have only the softening that comes from swelling. The modes are grouped by frequency, and their Grüneisen parameters are weighted by heat capacity. Those, the thermal pressures and any compliances are at the volume of 0 K with zero-point motion, and the mean coefficient is the thermal pressure over three times the modulus there.", "Wavevectors q are in the reciprocal axes of the conventional cell."], "caution": "The crystal's structure or ground state is in some doubt; see the notes after the results.", "structure": {"cell": {"a": 3.241, "c": 12.871}, "sites": [["Mo", "2c", 0, 0, 0.2375], ["Se", "2d", "1/3", "2/3", 0.3688], ["S", "2d", "1/3", "2/3", 0.1193]], "relaxed_in": "r²SCAN+rVV10", "starting_structure": "a calculated one from the Materials Project"}, "values": {"mean_linear_expansion_at_300_K_1e-6_per_K": 7.0, "expansion_by_axis_at_300_K_1e-6_per_K": {"a": 6.6, "b": 6.6, "c": 7.8}, "thermal_pressure_by_axis_at_300_K_MPa_per_K": {"a": 1.8, "b": 1.8, "c": 0.47}, "compliances_at_0_K_per_TPa": {"S11 + S12": 4.06, "S13": -1.5, "S33": 27.9}, "mean_linear_expansion_by_temperature_1e-6_per_K": {"100 K": 4.3, "200 K": 6.3, "300 K": 7.0, "400 K": 7.3, "500 K": 7.4, "700 K": 7.6, "1000 K": 7.6, "1300 K": 7.7}, "mean_linear_expansion_from_300_to_1000_K_1e-6_per_K": 7.5, "fully_quasi_harmonic_expansion_at_300_K_1e-6_per_K": 7.3, "mean_gruneisen_parameter_at_300_K": 0.38, "mean_frequency_by_third_of_the_modes_cm-1": {"lowest": 129, "middle": 251, "highest": 363}, "gruneisen_parameter_by_third_of_the_modes": {"lowest": 0.6, "middle": 0.3, "highest": 0.3}, "part_of_mean_expansion_by_third_of_the_modes_1e-6_per_K": {"lowest": 3.7, "middle": 1.7, "highest": 1.6}, "thermal_pressure_at_300_K_MPa_per_K": 0.7, "zero_point_swelling_percent_of_volume": 0.33, "volume_at_300_K_Å3_per_atom": 19.67, "density_at_300_K_g_per_cm3": 5.82, "static_bulk_modulus_GPa": 34, "bulk_modulus_at_0_K_GPa": 33, "bulk_modulus_at_300_K_GPa": 32, "heat_capacity_at_constant_pressure_at_300_K_J_per_K_mol_atoms": 22.0, "specific_heat_at_300_K_J_per_g_K": 0.318, "calculated_wavevectors": [{"at": "Γ", "modes_as_cm-1_and_gruneisen_parameter": [[21, 8.1], [21, 8.1], [42, 7.7], [207, 0.16], [207, 0.16], [208, 0.26], [208, 0.26], [293, 0.14], [296, 0.32], [351, 0.19], [351, 0.19], [352, 0.24], [352, 0.24], [440, 0.16], [445, 0.32]]}, {"at": "q = (1/4, 0, 0)", "modes_as_cm-1_and_gruneisen_parameter": [[75, 0.2], [83, 1.4], [93, 0.1], [96, 0.7], [147, 0.2], [150, 0.5], [220, 0.16], [222, 0.3], [241, 0.19], [244, 0.39], [278, 0.2], [280, 0.29], [346, 0.21], [348, 0.28], [356, 0.24], [358, 0.31], [402, 0.18], [407, 0.34]]}, {"at": "M", "modes_as_cm-1_and_gruneisen_parameter": [[125, 0.1], [128, 0.5], [146, 0.0], [152, 0.5], [186, 0.12], [188, 0.26], [233, 0.18], [235, 0.32], [245, 0.34], [246, 0.34], [281, 0.22], [282, 0.26], [337, 0.24], [339, 0.32], [351, 0.26], [356, 0.46], [377, 0.22], [382, 0.38]]}, {"at": "q = (1/4, 1/4, 0)", "modes_as_cm-1_and_gruneisen_parameter": [[135, 0.2], [137, 0.4], [156, 0.1], [159, 0.3], [166, 0.3], [167, 0.3], [236, 0.19], [241, 0.41], [258, 0.27], [258, 0.28], [268, 0.24], [268, 0.25], [348, 0.28], [348, 0.3], [353, 0.26], [355, 0.34], [366, 0.28], [370, 0.4]]}]}, "ground_state": {"method": "r²SCAN+rVV10", "program": "dft", "energy_above_hull_meV_per_atom": 16, "magnetic_order": "none"}, "notes_on_the_results": {"notes": ["As a check, a set that samples the zone more coarsely (the 3 distinct wavevectors of a superlattice 9.7 Å across, in supercells of up to 18 atoms) gives a mean coefficient of 6.9 × 10⁻⁶/K and a mean Grüneisen parameter of 0.37, both at 300 K. Along an axis the two sets' coefficients differ by up to 0.1 × 10⁻⁶/K.", "In the coarser set of wavevectors, the Grüneisen parameters of the groups of modes differ by up to 0.01, and their mean frequencies by up to 1%.", "Modes with a negative Grüneisen parameter cancel under 1% of what the rest adds to the mean coefficient. In the coarser set that share is 0%.", "In DFT the crystal has no imaginary mode at the wavevectors that were calculated for these numbers, at the volume that it has at rest. It is stable throughout the zone in the learned potentials PET-OMAD and PET-MAD, on structures that the potentials relaxed and DFT didn't.", "A separate calculation of its harmonic spectrum, by frozen waves, found no imaginary mode at its own wavevectors.", "The remaining notes are on the crystal's structure and ground state.", "At its size, the gap in r²SCAN+rVV10 is typically 20 to 40% too narrow, by our tests, and can be under half the real one."]}, "run_times": {"this_property": ["The learned potential PET-OMAD, relaxation, and quasi-harmonic phonons in supercells (6-atom unit cell): 60 s on 4 vCPUs (AMD EPYC).", "The learned potential PET-MAD, relaxation, and quasi-harmonic phonons in supercells (6-atom unit cell): 93 s on 4 vCPUs (AMD EPYC).", "The learned potential PET-OMat, relaxation (6 atoms): 11 s on 4 vCPUs (AMD EPYC).", "r²SCAN+rVV10 single point, 16 runs (6 atoms, 676 k-points): 9 to 12 s each on 4 vCPUs, summing to 2.7 min.", "r²SCAN+rVV10 single point, 160 runs: from 10 s (6 atoms, 520 k-points) to 59 s (24 atoms, 120 k-points) on 16 vCPUs, summing to 80 min.", "Together these used 22 vCPU-hours."]}}